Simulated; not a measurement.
{"step": "CH2OH* → CH2* + OH*", "face": "D0₂₃-ZrAl₃(110)", "about": "Part of a network of reactions for the thermal atomic layer deposition of ZrAl3 on itself. The slab was cut from the crystal at rev-vdW-DF2's lattice (a = 4.007, c = 17.296 Å), and is 8.6 Å thick, with its lowest 57% of atoms held and Al outermost. In rev-vdW-DF2 it had the lowest surface energy of 26 endings of 5 low-index faces that aren't polar, each in its smallest cell, at chemical potentials midway between those of the film's equilibria with its two neighbouring solids. In rev-vdW-DF2's tests of this slab with Cl, CO and an adatom, a finer k-mesh than the energies' moved an energy of adsorption by up to 0.03 eV (1.9%), a wider cell (where the site was the same) by 0.01 eV (0.7%), and more held layers by 0.05 eV (3.6%), where the percentages are of those energies' mean size. The film is taken to be this form of the crystal, though it may grow in another, or be amorphous.", "method": "Plane-wave PAW DFT in our DFT code. rev-vdW-DF2 made the structures and vibrations, from starts that learned potentials proposed, and r²SCAN+rVV10, optB88-vdW and RPBE are single points on those structures. optB88-vdW is close kin to rev-vdW-DF2, so their agreement shows little, and RPBE has no dispersion, so it binds large fragments too weakly. A star marks what is adsorbed. Each fragment is alone in its cell on a clean face, where a film that grows is crowded and rough. Energies are electronic, with no zero-point energy unless they say so. The slab is Al66Zr18, with its lowest 48 atoms held, in a cell of 1.47 nm² by 25 Å, with a dipole correction. Its k-mesh is 2×2 shifted for structures and 3×3 shifted for energies, which are extrapolated from a Gaussian smearing of 0.2 eV. Each energy had a search for lower electronic states. rev-vdW-DF2's also tested for a magnet, and the other methods have spin only where it found one. Wavenumbers are with the slab held still, so by the reduced mass the stretch of a bond to one of its atoms is too low, by up to about half where that atom is much the lighter. Reactants and products are each at their lowest found, and apart, from runs that aren't among those timed here. Atoms count as bonded within 1.22 times the sum of their covalent radii plus 0.1 Å, and hollows of different stacking aren't told apart.", "search": "The learned potential PET-MAD began 18 scans and 40 guesses with the bonds half made, and refined the lowest, which it also tried at 24 other places. Another learned potential climbed from 32 copies of the lowest tops. DFT tried 4 of the lowest paths, and a lower one may exist. Moves between sites and conformers are taken to be faster than the step. One calculator jumped between all these structures, which is the likely cause of any warning on its trajectory's energy.", "known_errors": ["Against 15 barriers of small molecules on Ru, Rh, Ir and NiAl, derived from measurements (three are those of functionals that match molecular beams, one of them RPBE), the mean absolute error was 0.41 eV (46% of the mean size) in rev-vdW-DF2, 0.50 (55%) in r²SCAN+rVV10, 0.35 (39%) in optB88-vdW and 0.16 (18%) in RPBE. On average rev-vdW-DF2 put the 7 from the gas 0.56 eV (77%) too low, the 5 splittings on the surface 0.29 eV (31%) too low and the 3 recombinations 0.28 eV (22%) too high. In rev-vdW-DF2, 29 differences between them of over 0.2 eV (0.87 on average) were 58% off, and 86% had the right sign. So rev-vdW-DF2 missed our pass mark (0.2 eV and 25%, with differences under 50% off and 85% right in sign). RPBE met it. Trends between faces are barely tested. No measured case had a halogen, a precursor or a large ligand, or was on Mo or a silicide.", "A random 162 steps were searched again on PET-MAD alone, about three times as hard and from another seed. In rev-vdW-DF2 its top was over 0.1 eV lower (about 14% of a typical barrier) in 24, and that much higher in 11. Only 10 of the lower ones were converged saddles that lead to the products, and those were at most 0.5 eV lower.", "As a test of the program alone, VASP made r²SCAN+rVV10 single points on the same structures for 1099 steps of smaller fragments without spin. Its barriers differed from our DFT code's by a mean 0.004 eV (0.6% of their mean size), and by at most 0.03."], "outcome": "The top is a saddle that was converged on DFT's forces, with a negative curvature along its mode. DFT relaxations from its two sides gave the structures before and after it. Those could stop at 0.05 eV/Å, so either may be a shelf and no true minimum.", "top_above_the_reactants_eV": {"rev-vdW-DF2": 0.74, "r²SCAN+rVV10": 0.86, "optB88-vdW": 0.68, "RPBE": 0.74, "range": "0.18 eV, 24% of their mean size (0.18 eV without RPBE)"}, "reaction_energy_eV": {"rev-vdW-DF2": -1.88, "r²SCAN+rVV10": -1.97, "optB88-vdW": -1.92, "RPBE": -1.81, "range": "0.16 eV, 8% of their mean size (0.09 eV without RPBE)", "signs": "agree"}, "rates": {"about": "By transition-state theory, at kT/h over the highest in free energy of the top and the two sides, with no tunnelling, diffusion or count of equivalent paths. Where two fragments meet, a constant is per site, and is to be multiplied by both coverages. The adsorbate's atoms vibrate harmonically on a rigid slab, with imaginary modes and those under 50 cm⁻¹ raised to that, which understates the entropy of what is loosely bound.", "°C": [200, 300, 400], "forward": {"rev-vdW-DF2_zero_point_change_to_the_top_eV": -0.12, "rev-vdW-DF2_prefactor_over_the_top_at_300_°C_per_s": "1.7e+13", "log10_rate_constant_per_s": {"rev-vdW-DF2": [6.5, 7.8, 8.7], "r²SCAN+rVV10": [5.3, 6.8, 7.8], "optB88-vdW": [7.2, 8.3, 9.1], "RPBE": [6.5, 7.8, 8.7], "range": [1.9, 1.5, 1.3], "range_without_RPBE": [1.9, 1.5, 1.3]}}, "backward": {"rev-vdW-DF2_zero_point_change_to_the_top_eV": -0.04, "rev-vdW-DF2_prefactor_over_the_top_at_300_°C_per_s": "4.1e+13", "log10_rate_constant_per_s": {"rev-vdW-DF2": [-13.9, -9.1, -5.6], "r²SCAN+rVV10": [-16.1, -10.8, -7.1], "optB88-vdW": [-13.7, -8.9, -5.5], "RPBE": [-13.2, -8.5, -5.1], "range": [2.9, 2.3, 2.0], "range_without_RPBE": [2.4, 1.9, 1.6]}}}, "in_rev-vdW-DF2": {"apart": {"CH2OH*": "C to 1 Al; O to 1 Al", "CH2*": "C to 2 Al", "OH*": "O to 2 Al"}, "along_the_path": {"before": {"eV_against_the_top_on_the_structures_mesh": -0.75, "parting_C1–O4_Å": 1.5, "bonded": "C to 1 Al; O to 1 Al"}, "top": {"eV_against_the_top_on_the_structures_mesh": 0.0, "parting_C1–O4_Å": 2.25, "bonded": "C to 1 Al; O to 1 Al"}, "after": {"eV_against_the_top_on_the_structures_mesh": -1.71, "parting_C1–O4_Å": 3.02, "bonded": "C to 2 Al and 1 Zr; O to 2 Al"}}, "at_the_top": {"bonds_to_the_slab_Å": {"C1–Al(s)": [1.94], "O4–Al(s)": [1.8]}, "own_bonds_Å": {"C1–H2": 1.09, "C1–H3": 1.1, "O4–H5": 0.97}, "bader_charge_e": -1.35, "bader_charges_e": {"C1": -0.69, "H2": 0.04, "H3": 0.04, "O4": -1.28, "H5": 0.55}, "work_function_eV": {"clean": 4.21, "with_it": 4.18}, "largest_move_of_a_slab_atom_Å": 0.25, "wavenumbers_cm-1": "238i 92 104 111 375 488 516 555 607 683 849 1331 2982 3083 3682", "structure_Å": "C1 0.00 0.00 1.72; H2 -1.04 0.33 1.77; H3 0.48 0.04 2.71; O4 -0.93 -2.03 1.96; H5 -0.25 -2.59 2.38; Al(s) 1.00 -0.08 0.06; Al(s) -1.20 -2.28 0.20"}}, "run_times": ["a search for a fragment's poses with the learned potential PET-MAD (89 atoms): 390 s on 16 vCPUs (Intel Xeon).", "a search for a step's saddles with the learned potential PET-MAD (89 atoms): 660 s on 16 vCPUs (Intel Xeon).", "rev-vdW-DF2 search for a saddle and its ends in our DFT code, with the learned potential PET-MAD choosing the steps, 2 runs (89 atoms): 1,085 to 1,363 s each on 16 vCPUs (Intel Xeon).", "rev-vdW-DF2 relaxation of a slab in our DFT code (84 atoms): 34 s on 16 vCPUs (Intel Xeon).", "rev-vdW-DF2 single point on a slab in our DFT code, with a search for lower electronic states, 3 runs (84 to 89 atoms): 63 to 272 s each on 16 vCPUs (AMD EPYC, Intel Xeon).", "r²SCAN+rVV10 single point on a slab in our DFT code, with a search for lower electronic states, 2 runs (84 to 89 atoms): 99 to 272 s each on 16 vCPUs (AMD EPYC, Intel Xeon).", "optB88-vdW single point on a slab in our DFT code, with a search for lower electronic states, 2 runs (84 to 89 atoms): 56 s each on 16 vCPUs (AMD EPYC).", "RPBE single point on a slab in our DFT code, with a search for lower electronic states, 2 runs (84 to 89 atoms): 28 to 31 s each on 16 vCPUs (AMD EPYC).", "searches for saddles and their ends with a learned potential, and not DFT (89 atoms): 19 s on one shared H100.", "rev-vdW-DF2 force constants of an adsorbate by finite differences in our DFT code (89 atoms): 1,116 s on 16 vCPUs (Intel Xeon)."]}